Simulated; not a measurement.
{"formula": "YGaNpO6", "space_group": "P-31c", "property": "effective masses", "method": {"name": "r²SCAN without spin–orbit coupling or phonons, as the bare bands' conductivity masses, averaged over each edge's carriers at 300 K", "program": "The DFT code and BoltzTraP2 26.3.1"}, "notes": ["A carrier's mass is the harmonic mean over directions.", "The distance to the next band is the least at one k-point, among the states within 0.1 eV of the edge.", "A density-of-states mass is that of one band with both spins which would hold as many carriers.", "The moments are held in their order, which a real crystal may have lost at 300 K. Another order, even of nearly the same energy, can halve or double a heavy mass.", "Values are capped at 50 mₑ. A heavier mass is only rough, and the interpolation's noise can make it far too light.", "In reality an actinide's 5f bands are much changed by spin–orbit coupling and by correlation, which are left out, so the figures for any edge that is made of them are only a rough guide.", "The remaining notes are on the crystal's structure and ground state.", "A partly filled 5f shell has several states in r²SCAN, and a calculation can end in one that is up to 0.1 eV per atom above the lowest, with another gap and another ranking of the magnetic orders.", "The ground state's moments on neptunium are the spins alone, without the orbital moments that spin–orbit coupling brings. The real moments on neptunium, and their order, may be quite different, or they may vanish.", "r²SCAN puts the filled 5f levels of neptunium too high and the empty ones too low, so the real gap may be much wider than r²SCAN's, as it was by 1.5 to 2 eV in our tests of three dioxides.", "With spin–orbit coupling a gap in r²SCAN is usually too narrow, so it needn't be nearer the real one than the gap without.", "r²SCAN can choose the wrong magnetic order, or give one to a crystal that really has none."], "caution": "Some of these results are doubtful; see the notes after them.", "values": {"electron_mass_mₑ": 13, "electron_masses_by_direction_mₑ": {"in the ab plane": 9.7, "along c": 42}, "electron_density_of_states_mass_mₑ": 9.0, "effective_density_of_conduction_states_at_300_K_per_cm3": 6.8e+20, "conduction_bottom_at": "Γ", "distance_to_the_next_conduction_band_of_its_spin_eV": 0.0, "distance_to_the_conduction_bottom_of_the_other_spin_eV": 0.14, "hole_mass_mₑ": "over 50", "hole_masses_by_direction_mₑ": {"in the ab plane": "over 50", "along c": "over 50"}, "hole_density_of_states_mass_mₑ": 28, "effective_density_of_valence_states_at_300_K_per_cm3": 3.8e+21, "valence_top_at": "M", "distance_to_the_next_valence_band_of_its_spin_eV": 0.0, "distance_to_the_valence_top_of_the_other_spin_eV": 0.55}, "structure": {"cell": {"a": 5.26, "c": 9.837}, "sites": [["Y", "2b", 0, 0, 0], ["Ga", "2c", "1/3", "2/3", 0.25], ["Np", "2d", "2/3", "1/3", 0.25], ["O", "12i", 0.01, 0.3567, 0.1379]], "relaxed_in": "r²SCAN", "starting_structure": "a calculated one from the Alexandria database"}, "ground_state": {"method": "r²SCAN", "program": "dft", "energy_above_hull_meV_per_atom": 53, "magnetic_order": "ferromagnetic", "kind_of_order_is_decided_in_this_method": false}, "notes_on_the_results": {"notes": ["Holes, whose edge lies at M: 74 mₑ in the ab plane and 140 along c, with a harmonic mean of 88. Their density-of-states mass, that of one band with both spins which would hold as many carriers as all their valleys do, is 28.4 mₑ. At the edge's own wavevector, the next band of its spin lies 0.02 eV lower. Among the states within 0.1 eV of the edge, that vertical distance falls to zero. The other spin's edge lies about 0.55 eV lower.", "HSE06 puts the valence top at Γ, so the holes' masses may differ from these.", "The gap of these bands, 2.08 eV, is well under HSE06's, 3.78, so their edges may be other states than the real ones, or have other shapes.", "The remaining notes are on the crystal's structure and ground state.", "The magnetic order is undecided, since the lowest states are too close to rank with confidence."], "on_the_method": {"known_error": "We have no test on magnets or on bands as narrow as its electrons' and holes', whose masses depend strongly on the functional, and whose real carriers often hop as small polarons."}}, "run_times": {"this_property": ["r²SCAN single point with band energies, 4 runs (18 atoms, 196 k-points, spin-polarised): from 25 s (bands at 40 k-points) to 67 s (bands at 320 k-points) on 16 vCPUs (Intel Xeon), summing to 3.2 min.", "BoltzTraP2, band interpolation and Boltzmann transport (18 atoms, 14 bands, 65 irreducible k-points): 6 s on 4 vCPUs (AMD EPYC).", "Together these used 51 vCPU-minutes."]}}